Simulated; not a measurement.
{"formula": "CaMg5Se6", "space_group": "C2/m", "property": "surface energy and band edges", "of": {"face": "(1 3 1)", "termination": "CaMg5Se5, with Se at 0.10 Å beneath it as cut"}, "method": {"name": "r²SCAN on a slab, with HSE06 for the band edges that are marked so", "program": "dft", "known_error": "In our tests on ten faces, ionisation energies were on average 0.4 eV off in HSE06 and 0.8 in r²SCAN, and up to 1.1 and 1.7 too low (MgO), and seven faces' affinities 0.3 and 0.4 eV off on average, and up to 0.9 and 1.2; the surface energy is untested."}, "notes": ["The cut breaks 10.8 Mg–Se (2.69 to 2.79 Å) and 2.2 Ca–Se (2.87 Å) bonds per nm², for the two new faces together.", "The slab is bare and stoichiometric. A learned potential (PET-OMat) chose its cut and starting positions, from which r²SCAN relaxed it, with its middle held. A reconstruction may have been missed.", "The remaining notes are on the crystal's structure and ground state.", "The gap in r²SCAN is typically 20 to 30% too narrow, by our tests."], "structure": {"cell": {"a": 6.803, "b": 11.792, "c": 6.801, "beta": 109.43}, "sites": [["Ca", "2a", 0, 0, 0], ["Mg", "2d", 0, 0.5, 0.5], ["Mg", "4g", 0, 0.3321, 0], ["Mg", "4h", 0, 0.166, 0.5], ["Se", "4i", 0.259, 0, 0.7401], ["Se", "8j", 0.2409, 0.327, 0.7446]], "relaxed_in": "r²SCAN", "starting_structure": "a calculated one from the Alexandria database", "slab": {"atoms": 72, "thickness_A": 16.7, "surface_cell": {"a": 8.79, "b": 11.11, "gamma": 108.4}}}, "values": {"surface_energy_J_per_m2": 0.39, "ionisation_energy_eV": 5.19, "electron_affinity_eV": 2.36, "ionisation_energy_hse06_eV": 5.46, "electron_affinity_hse06_eV": 2.43, "gap_at_face_eV": 2.83, "tensile_surface_stress_averaged_over_directions_N_per_m": 1.4, "outer_atoms_move_out_from_slab_middle_A": {"Se": 0.07, "Mg": -0.18, "Ca": 0.05}}, "ground_state": {"method": "r²SCAN", "program": "dft", "energy_above_hull_meV_per_atom": 26, "magnetic_order": "none"}, "run_times": {"this_property": ["The learned potential PET-OMat, first guess at the structure, which DFT may not use (12 atoms): 4 s on 4 vCPUs (AMD EPYC).", "The learned potential PET-OMat, screening and relaxations of candidate slabs, 3 runs (at most 128 atoms): from 38 s (1 face) to 6.5 min (17 faces) on 16 vCPUs (AMD EPYC), summing to 8.4 min.", "r²SCAN relaxation in a fixed cell, 8 runs (cell with vacuum): from 33 s (48 atoms, 6 k-points, 4 steps) to 63 s (72 atoms, 6 k-points, 4 steps) on 16 vCPUs (Intel Xeon), summing to 6.1 min.", "r²SCAN single point, 10 runs (cell with vacuum): from 21 s (48 atoms, 6 k-points) to 99 s (72 atoms, 6 k-points) on 16 vCPUs (Intel Xeon), summing to 6.7 min.", "r²SCAN single point, 5 runs: from 16 s (12 atoms, 45 k-points) to 36 s (36 atoms, 4 k-points, cell with vacuum) on 4 vCPUs (Intel Xeon), summing to 2.2 min.", "r²SCAN single point with band energies, 4 runs (cell with vacuum): from 75 s (48 atoms, 9 k-points, bands at 20 k-points) to 4.9 min (72 atoms, 6 k-points, bands at 17 k-points) on 16 vCPUs (Intel Xeon), summing to 12 min.", "r²SCAN single point with band energies, 2 runs (12 atoms, bands at 1 k-point): 8 s (3×3×3 k-mesh) and 10 s (36 k-points) on 4 vCPUs (Intel Xeon).", "HSE06 single point with band energies (12 atoms, 36 k-points, bands at 1 k-point): 24 s on 16 vCPUs (Intel Xeon).", "HSE06 single point, 4 runs (4 k-points, cell with vacuum): from 78 s (36 atoms) to 3.3 min (48 atoms) on 16 vCPUs (Intel Xeon), summing to 9.2 min.", "Together these used 11 vCPU-hours.", "These runs were for 4 cuts of its faces together."]}}